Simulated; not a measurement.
{"formula": "Y2PdZn7", "space_group": "P-4m2", "property": "optical response and colour of a metal", "method": {"name": "r²SCAN", "program": "dft", "known_error": "In our tests on 21 metals, its reflectance near 633 nm missed the measured one by 4 percentage points in the median, but by 19 to 28 in copper, TiN and AuAl₂, and in an earlier test by 38 in VN."}, "notes": ["The spectrum is that of independent particles, without local fields or spin–orbit coupling. The free electrons' damping isn't calculated, but taken as 0.1 eV. The transitions between bands are smeared by 0.1 eV, and their lifetimes, which would smooth peaks and dips, are left out.", "A reflectance is a flat surface's at normal incidence, and the colour is that of its mirror reflection in daylight. They and ε are means over polarisations. The film is free-standing and has that mean ε, and the sunlight is AM1.5G. The sphere is far smaller than the wavelength, and a value for a range is a mean over photon energy. The dip is the lowest clear local minimum from 390 to 750 nm, and its place is only rough.", "The lowest plasmon is taken as the first energy at which ε₁ rises through zero with an ε₂ under 2, or under 5 if that zero is sharp. The strongest peak of energy loss can lie far higher. Over 8 eV ε₁ often grazes zero, so the plasmon can be many eV wide, and another zero could have counted. Its energy hasn't been tested against measurement."], "values": {"unscreened_plasma_energy_of_free_electrons_eV": 5.56, "least_unscreened_plasma_energy_over_polarisations_eV": 4.63, "polarisation_of_plasmon_and_onset": "across c", "lowest_plasmon_eV": 13.0, "interband_onset_eV": null, "reflectance_percent": {"450 nm": 40, "550 nm": 66, "633 nm": 75, "650 nm": 76}, "permittivity_at_633_nm": {"ε1": -12, "ε2": 8.3}, "dip_in_reflectance": {"wavelength_nm": 400, "reflectance_percent": 36}, "interband_ε2": {"0.5 eV": 110, "0.75 eV": 52, "1 eV": 34, "1.25 eV": 21, "1.5 eV": 14, "2 eV": 7.5, "3 eV": 7.3, "5 eV": 7.2}, "plasmonic_quality_−ε1/ε2_at_633_nm": 1.5, "colour_CIELAB": {"L*": 84, "a*": 1, "b*": 24, "C*": 24}, "sunlight_absorbed_by_an_opaque_piece_percent": 28, "daylight_through_a_10_nm_film_percent": 47, "width_of_hyperbolic_range_eV": 0.0, "absorption_of_a_small_sphere_in_water_um2_per_um3": {"400 to 700 nm": 30, "700 to 1350 nm": 2.9}, "mean_interband_ε2_from_800_to_2500_nm": 40}, "structure": {"cell": {"a": 4.065, "c": 10.713}, "sites": [["Y", "2g", 0, 0.5, 0.2536], ["Pd", "1a", 0, 0, 0], ["Zn", "1b", 0.5, 0.5, 0], ["Zn", "1c", 0.5, 0.5, 0.5], ["Zn", "1d", 0, 0, 0.5], ["Zn", "2g", 0, 0.5, 0.6351], ["Zn", "2g", 0, 0.5, 0.8607]], "relaxed_in": "r²SCAN", "starting_structure": "a calculated one from the Alexandria database"}, "ground_state": {"method": "r²SCAN", "program": "dft", "energy_above_hull_meV_per_atom": 46, "magnetic_order": "none"}, "notes_on_the_results": {"notes": ["The free electrons' plasma energy is 5.56 eV (6.0 across c and 4.6 along c). The plasmon is given for light polarised across c, where the crystal conducts best. That polarisation's ε₁ first rises through zero at 3.13 eV, but with an ε₂ of 7.7 that is too damped to count as a plasmon. The lowest zero that is sharp, or has little loss, is the plasmon at 13.00 eV.", "Up to 8 eV, the mean ε₂ of the transitions between bands has a local peak of 11 at 4.0 eV. For light polarised across c, the ε₂ of the transitions between bands is already over 1 at 0.3 eV, the lowest energy that is looked at, so no onset is given. A clear window, in which it stays under 1 just above the plasmon, is looked for only where the plasmon lies under 5 eV.", "Between 0.5 and 5 eV, a small sphere of it in water absorbs with its most prominent peak at 2.46 eV, where its cross-section for each volume is 45 μm² per μm³ and ε is −1.9 + 4.9i for the polarisation that absorbs most. By 5 eV that cross-section has risen further, to 74. The sphere's plasmon needs ε₁ near −3.5 and a small ε₂.", "From 2.60 eV to 3.12 eV, ε₁ is negative for one polarisation and positive for another, and that is the widest of several such stretches. But to count as hyperbolic it has to be larger in size than ε₂ in both, and no such range is 0.05 eV wide. Within that stretch it comes nearest at 2.92 eV, where ε is −1.1 + 7.2i across c and 1.0 + 7.3i along c."]}, "run_times": {"this_property": ["r²SCAN single point with independent-particle optics (10 atoms, 324 k-points, 162-point k-mesh for the optics, 134 bands, k·p interpolation between the k-points): 1.8 min on 4 vCPUs (AMD EPYC)."]}}